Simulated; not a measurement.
{"formula": "HfRuP", "space_group": "Pnma", "property": "optical response and colour of a metal", "method": {"name": "r²SCAN", "program": "dft", "known_error": "In our tests on 21 metals, its reflectance near 633 nm missed the measured one by 4 percentage points in the median, but by 19 to 28 in copper, TiN and AuAl₂, and in an earlier test by 38 in VN."}, "notes": ["The spectrum is that of independent particles, without local fields or spin–orbit coupling. The free electrons' damping isn't calculated, but taken as 0.1 eV. The transitions between bands are smeared by 0.1 eV, and their lifetimes, which would smooth peaks and dips, are left out.", "A reflectance is a flat surface's at normal incidence, and the colour is that of its mirror reflection in daylight. They and ε are means over polarisations. The film is free-standing and has that mean ε, and the sunlight is AM1.5G. The sphere is far smaller than the wavelength, and a value for a range is a mean over photon energy.", "The lowest plasmon is taken as the first energy at which ε₁ rises through zero with an ε₂ under 2, or under 5 if that zero is sharp. The strongest peak of energy loss can lie far higher. Over 8 eV ε₁ often grazes zero, so the plasmon can be many eV wide, and another zero could have counted. Its energy hasn't been tested against measurement."], "structure": {"cell": {"a": 6.37, "b": 3.852, "c": 7.297}, "sites": [["Hf", "4c", 0.0238, 0.25, 0.1804], ["Ru", "4c", 0.1539, 0.25, 0.5602], ["P", "4c", 0.2734, 0.25, 0.8769]], "relaxed_in": "r²SCAN", "starting_structure": "a calculated one from the Alexandria database"}, "values": {"unscreened_plasma_energy_of_free_electrons_eV": 2.8, "least_unscreened_plasma_energy_over_polarisations_eV": 2.59, "polarisation_of_plasmon_and_onset": "along c", "lowest_plasmon_eV": 21.83, "interband_onset_eV": null, "reflectance_percent": {"450 nm": 50, "550 nm": 51, "633 nm": 52, "650 nm": 52}, "permittivity_at_633_nm": {"ε1": 11, "ε2": 24}, "interband_ε2": {"0.5 eV": 30, "0.75 eV": 18, "1 eV": 12, "1.25 eV": 19, "1.5 eV": 31, "2 eV": 25, "3 eV": 17, "5 eV": 11}, "colour_CIELAB": {"L*": 77, "a*": 3, "b*": 2, "C*": 4}, "sunlight_absorbed_by_an_opaque_piece_percent": 49, "daylight_through_a_10_nm_film_percent": 21, "width_of_hyperbolic_range_eV": 0.0, "absorption_of_a_small_sphere_in_water_um2_per_um3": {"400 to 700 nm": 11, "700 to 1350 nm": 3.1}, "mean_interband_ε2_from_800_to_2500_nm": 20}, "ground_state": {"method": "r²SCAN", "program": "dft", "energy_above_hull_meV_per_atom": 0, "magnetic_order": "none"}, "notes_on_the_results": {"notes": ["The free electrons' plasma energy is 2.80 eV (2.7 along a, 2.6 along b and 3.1 along c). The plasmon is given for light polarised along c, where the crystal conducts best. That polarisation's ε₁ first rises through zero at 0.87 eV, but with an ε₂ of 19 that is too damped to count as a plasmon. The lowest zero that is sharp, or has little loss, is the plasmon at 21.83 eV.", "Up to 8 eV, the mean ε₂ of the transitions between bands has a local peak of 31 at 1.6 eV. For light polarised along c, the ε₂ of the transitions between bands is already over 1 at 0.3 eV, the lowest energy that is looked at, so no onset is given. A clear window, in which it stays under 1 just above the plasmon, is looked for only where the plasmon lies under 5 eV.", "At 633 nm, depending on the polarisation, it reflects 55% along a, 48% along b and 53% along c, a contrast of 7 points.", "The absorption of a small sphere of it in water has no strong, clear peak between 0.5 and 5 eV, but rises to 40 μm² per μm³ by 5 eV. The sphere's plasmon needs ε₁ near −3.5 and a small ε₂.", "From 4.22 eV to 5.01 eV, ε₁ is negative for one polarisation and positive for another, and that is the widest of several such stretches. But to count as hyperbolic it has to be larger in size than ε₂ in both, and no such range is 0.05 eV wide. Within that stretch it comes nearest at 4.56 eV, where ε is 2.3 + 13i along a, 2.5 + 9.2i along b and −2.0 + 12i along c."]}, "run_times": {"this_property": ["r²SCAN single point with independent-particle optics (12 atoms, 320 k-points, 160-point k-mesh for the optics, 191 bands, k·p interpolation between the k-points): 1.9 min on 4 vCPUs (Intel Xeon)."]}}